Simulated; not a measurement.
{"formula": "K4Sb3", "space_group": "Cmcm", "property": "electric field gradients and quadrupole couplings", "method": {"name": "r²SCAN+rVV10", "program": "dft", "known_error": "In our tests on 74 crystals, 83 quadrupole couplings of various elements lay typically 10% from the measured ones, and within 25% four times in five, though small ones can be far off."}, "notes": ["The gradients are for atoms at rest. Vzz is the tensor's principal value of largest size. A coupling is the size of eQVzz/h, for the isotope's tabulated quadrupole moment Q (Stone, IAEA, INDC(NDS)-0833, 2021). A site's number counts its element's sites in the structure's order.", "Spin–orbit coupling is left out, which can move the gradients at and beside Sb. In our tests it moved some heavy elements' by next to nothing, and Bi's in Bi₂Se₃ by over half."], "structure": {"cell": {"a": 5.361, "b": 12.256, "c": 16.746}, "sites": [["K", "4a", 0, 0, 0], ["K", "4c", 0, 0.029, 0.25], ["K", "8f", 0, 0.3058, 0.1063], ["Sb", "4c", 0, 0.7338, 0.25], ["Sb", "8f", 0, 0.3923, 0.6111]], "relaxed_in": "r²SCAN+rVV10", "starting_structure": "a guess, made by putting other elements into another crystal's structure, and relaxing or resizing it with learned potentials"}, "values": {"sites": {"K1": {"Vzz_1e21_V_per_m2": 3.52, "asymmetry": 0.37, "isotope": "39K", "quadrupole_coupling_size_MHz": 5.13, "highest_NQR_line_MHz": 2.62}, "K2": {"Vzz_1e21_V_per_m2": 0.75, "asymmetry": 0.78, "isotope": "39K", "quadrupole_coupling_size_MHz": 1.09, "highest_NQR_line_MHz": 0.6}, "K3": {"Vzz_1e21_V_per_m2": -0.7, "asymmetry": 0.33, "isotope": "39K", "quadrupole_coupling_size_MHz": 1.02, "highest_NQR_line_MHz": 0.519}, "Sb1": {"Vzz_1e21_V_per_m2": 19.3, "asymmetry": 0.56, "Vzz_axis": "along c", "isotope": "121Sb", "quadrupole_coupling_size_MHz": 253, "highest_NQR_line_MHz": 72.0}, "Sb2": {"Vzz_1e21_V_per_m2": 32.0, "asymmetry": 0.6, "Vzz_axis": "towards a neighbouring Sb", "isotope": "121Sb", "quadrupole_coupling_size_MHz": 420, "highest_NQR_line_MHz": 119}}}, "ground_state": {"method": "r²SCAN+rVV10", "program": "dft", "energy_above_hull_meV_per_atom": 11, "magnetic_order": "none"}, "notes_on_the_results": {"notes": ["By Löwdin's projections, Sb1's p orbital along the axis of Vzz holds 0.98 electrons, and the two across it 1.35 each on average; Sb2's p orbital along the axis of Vzz holds 1.04 electrons, and the two across it 1.59 each on average. These counts move charge from anions to cations, so they compare only between sites with like neighbours, and to about 0.03 electron. In our tests such counts followed large changes of a gradient, but not always those of about 10%.", "At K1, K2 and K3, a coarser mesh of k-points may change the gradient by up to a quarter, or by 0.04 × 10²¹ V/m² where it is small."]}, "run_times": {"this_property": ["r²SCAN+rVV10 single point with electric field gradients, 2 runs (14 atoms): 8 s (160 k-points) and 31 s (384 k-points) on 16 vCPUs.", "r²SCAN+rVV10 single point (14 atoms, 160 k-points): 33 s on 16 vCPUs (Intel Xeon).", "Together these used 19 vCPU-minutes."]}}